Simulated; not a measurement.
{"formula": "Zr2BiAs", "space_group": "R-3m", "property": "orbital make-up of the electronic states", "method": {"name": "r²SCAN, with Löwdin's projections of the states", "program": "our DFT code", "known_error": "In our tests on 61 crystals, our DFT code and VASP agreed within 0.05 eV on a centre and 1 point on a share nine times in ten, but another choice of orbitals often changes a share by 10 to 60% of itself, and typically moves a centre by 0.1 eV, or by 0.3 for an early metal's d and 0.7 for a metal's p."}, "notes": ["Our DFT code projects the states on free atoms' orbitals, made orthogonal by Löwdin's method, and our own script averages over energy, so counts and shares are approximate.", "A shell's centre is the mean energy of the middle 80% of its filled states, over all its element's atoms, and its marks are the means around their 10% and 90% points. Its count includes its share of the bonds, so a formally empty shell has one too.", "Energies are from the Fermi level, and states are counted down to −17 eV. A shell may have gaps between its marks, so its centre is a mean and needn't be a level. Weight in a distant band can pull a mark far out, and the centre too.", "Densities of states are of both spins, and are converged to about 5%, except beside narrow peaks and in dips. Those at the Fermi level are averaged over about 0.1 eV, so beside a steep edge they take in its tail.", "The rest of the states lies in shells that aren't named, such as most elements' outer s, or in no orbital, as between the atoms. Most metals' empty p shells aren't projected on, so their neighbours' counts and shares take in part of that weight.", "These states are calculated without spin–orbit coupling, which would split Bi 6p."], "caution": "The crystal's structure or ground state is in some doubt; see the notes after the results.", "values": {"filled_shells": {"Zr 4d": {"electrons_per_atom": 3.1, "centre_eV": -2.62, "lower_mark_eV": null, "upper_mark_eV": -0.4}, "Bi 6s": {"electrons_per_atom": 1.6, "centre_eV": -11.26, "lower_mark_eV": -11.9, "upper_mark_eV": -10.0}, "Bi 6p": {"electrons_per_atom": 3.7, "centre_eV": -2.81, "lower_mark_eV": -4.7, "upper_mark_eV": -1.1}, "As 4s": {"electrons_per_atom": 1.5, "centre_eV": -11.96, "lower_mark_eV": -12.4, "upper_mark_eV": -10.9}, "As 4p": {"electrons_per_atom": 3.7, "centre_eV": -4.11, "lower_mark_eV": -5.3, "upper_mark_eV": -2.7}}, "states_at_the_fermi_level_per_eV_per_atom": 0.41, "mean_states_per_eV_per_atom_in_ranges_from_the_fermi_level": {"−1.5 to 0 eV": 0.46, "−0.3 to 0 eV": 0.49, "0 to 0.3 eV": 0.4, "0 to 1.5 eV": 0.66}, "shares_at_the_fermi_level_percent": {"Zr 4d": 86, "Bi 6p": 7, "As 4p": 3, "the rest": 4}, "states_at_the_fermi_level_per_eV_per_atom_of_its_element": {"Zr 4d": 0.7, "Bi 6s": 0.007, "Bi 6p": 0.11, "As 4s": 0.004, "As 4p": 0.041}}, "structure": {"cell": {"a": 3.981, "c": 20.394}, "sites": [["Zr", "6c", 0, 0, 0.2345], ["Bi", "3a", 0, 0, 0], ["As", "3b", 0, 0, 0.5]], "relaxed_in": "r²SCAN", "starting_structure": "a calculated one from the Alexandria database"}, "ground_state": {"method": "r²SCAN", "program": "our DFT code", "energy_above_hull_meV_per_atom": 101, "magnetic_order": "none"}, "notes_on_the_results": {"notes": ["Part of Zr 4d lies far down, among the s bands, which pull its lower mark down to −7.2 eV, so that isn't given as a value.", "Within 1.5 eV of the Fermi level the density of states, per eV and atom and averaged over about 0.1 eV, is highest (1.35) at the upper end of that range. Within 1.5 eV of the Fermi level it is lowest (0.30) at −1.25 eV.", "The remaining notes are on the crystal's structure and ground state.", "The crystal lies 101 meV per atom above another structure of this formula, one from OQMD in space group P6_3/mmc."]}, "run_times": {"this_property": ["Our DFT code, r²SCAN single point with density of states (4 atoms, 11×11×11 k-mesh, 19×19×19 k-mesh for the density of states): 9 s on 16 vCPUs (AMD EPYC)."]}}